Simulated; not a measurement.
{"material": "amorphous Zr₅₀Hf₂₇La₂₃ oxide", "nominal_atomic_percent": {"Hf": 9.36, "La": 7.97, "O": 65.34, "Zr": 17.33}, "how_its_cells_were_made": "The learned potential PET-MAD-S 1.6 cooled 6 melts of about 100 atoms (starting temperature 4200 to 4500 K) at 92 to 99 K/ps, with its pressure corrected to DFT's, to 45% of their starting temperature, and then to 300 K in a few ps. VASP, in r²SCAN+rVV10 without spin, then relaxed each glass's atoms and volume at 0 K. Springs kept the hot anions from pairing. So fast a quench leaves more disorder than a real glass has, and the composition may really crystallise or unmix.", "cell": "Number 2 of 6. One cell's values scatter about the glass's.", "atoms_in_the_cell": {"Hf": 9, "La": 8, "O": 64, "Zr": 17}, "structure": {"method": "A learned potential's quench, last relaxed in r²SCAN+rVV10 by our DFT code.", "cubic_cell_side_angstrom": 10.912, "positions_angstrom": {"Hf": [[3.6, 8.13, 1.59], [3.08, 10.82, 7.45], [1.85, 0.31, 2.3], [9.56, 0.36, 0.79], [7.35, 2.05, 9.64], [9.44, 4.33, 6.86], [2.28, 4.69, 7.05], [4.51, 2.69, 1.58], [4.35, 10.13, 4.26]], "La": [[0.71, 2.22, 9.16], [7.64, 2.15, 4.22], [1.96, 5.95, 10.28], [0.3, 1.74, 5.2], [6.71, 10.46, 6.58], [9.44, 7.68, 1.36], [4.33, 7.49, 7.23], [6.35, 7.22, 3.89]], "O": [[5.17, 5.27, 8.64], [10.51, 10.64, 9.9], [7.75, 3.49, 6.28], [2.8, 1.61, 0.93], [8.45, 9.55, 0.38], [3.63, 3.54, 3.19], [3.93, 3.4, 7.07], [6.46, 8.31, 7.94], [0.29, 10.1, 1.38], [5.03, 0.67, 1.68], [3.79, 6.66, 2.94], [0.74, 1.95, 2.74], [0.4, 3.91, 7.4], [10.49, 2.03, 0.3], [9.08, 3.18, 2.51], [4.47, 10.01, 8.65], [0.22, 4.35, 10.53], [6.33, 3.11, 2.39], [1.32, 6.56, 4.9], [2.32, 6.46, 8.01], [8.74, 0.21, 2.7], [3.82, 5.61, 5.72], [9.05, 3.12, 8.92], [10.86, 7.64, 10.16], [4.56, 0.5, 6.05], [4.32, 4.24, 0.16], [10.52, 1.01, 7.42], [1.56, 9.77, 8.52], [2.86, 9.93, 0.54], [10.72, 9.11, 6.05], [7.72, 1.15, 0.49], [7.33, 0.22, 8.81], [9.38, 5.36, 1.04], [0.86, 5.0, 2.78], [6.23, 0.13, 3.97], [7.34, 4.19, 10.7], [5.19, 9.04, 2.64], [8.78, 5.74, 8.27], [2.42, 3.97, 9.0], [5.81, 9.73, 0.11], [2.16, 1.44, 6.51], [1.75, 7.65, 1.01], [10.06, 3.87, 4.96], [2.04, 3.7, 5.2], [8.37, 5.83, 3.42], [3.19, 1.33, 9.08], [6.57, 6.17, 6.24], [5.37, 1.97, 10.47], [4.19, 7.17, 10.78], [10.39, 7.91, 3.57], [0.4, 10.5, 4.0], [6.24, 6.0, 1.67], [2.64, 9.33, 3.18], [6.13, 2.85, 8.22], [5.24, 8.74, 5.4], [8.72, 0.36, 5.43], [3.08, 0.88, 3.85], [7.84, 8.76, 2.85], [7.39, 7.12, 10.32], [8.0, 8.59, 5.48], [9.59, 6.2, 6.02], [2.76, 9.36, 5.94], [8.85, 8.9, 8.24], [5.54, 3.07, 5.08]], "Zr": [[9.24, 9.71, 4.22], [3.66, 2.36, 5.17], [10.49, 10.04, 7.85], [8.12, 7.34, 7.05], [1.04, 9.23, 10.55], [1.25, 8.67, 4.71], [7.63, 4.56, 1.9], [6.74, 10.41, 1.94], [5.89, 4.27, 6.68], [9.18, 4.87, 9.99], [5.74, 5.91, 10.58], [2.72, 5.27, 3.89], [4.29, 0.17, 10.55], [10.84, 3.48, 1.69], [10.31, 5.81, 4.19], [7.22, 9.12, 9.69], [4.29, 3.2, 9.17]]}}, "density": {"method": "The volume that VASP's r²SCAN+rVV10 gave after the learned potential's quench.", "known_error": "It was 4% from the measured density (root mean square) in 45 oxide glasses and dense films.", "g_per_cm3": 6.76}, "thermal_conductivity": {"method": "Calculated by the harmonic theory of Allen and Feldman, in r²SCAN+rVV10 without spin, by our plane-wave PAW DFT code. That relaxed the cell's atoms again at its volume, to 0.003 eV/Å, and found its force constants by perturbation theory, at 500 eV and Γ. They were interpolated to 4×4×4 wavevectors, with the long-ranged forces of the Born charges. A mode's diffusivity sums its couplings to the others by the heat flux, and we gave that sum's delta function a Gaussian's standard deviation of 1.1 meV, which is four spacings of the lower half of the modes. The modes have Bose–Einstein statistics, and the structure is frozen at every temperature. Anharmonicity, the long free paths of sound waves, any electrons' heat and a film's interfaces are left out.", "known_error": "It usually reads low, and it failed its check on films. For about 55 bulk oxide glasses at room temperature, it gave a median 0.8 of the measured value, and 0.65 to 1.1 for eight in ten. About a quarter of those were measured as diffusivities, which we multiplied by our own heat capacities. For 19 oxide and nitride films the median was 0.8 too, but that range was 0.5 to 1.6, and it predicted the changes between one laboratory's films no better than assuming none. In–Zn and In–Ga–Zn oxides read 0.45 to 0.75, and no oxide of Hf or Zr could be checked. Other temperatures are nearly unchecked, and the cold values can be much lower still, as Si₃N₄'s was at 100 K.", "at_300_k_w_per_m_k": 0.858, "along_x_y_and_z_at_300_k_w_per_m_k": [0.842, 0.812, 0.92], "by_temperature_w_per_m_k": {"100 K": 0.423, "150 K": 0.591, "200 K": 0.713, "250 K": 0.798, "300 K": 0.858, "400 K": 0.93, "500 K": 0.969, "600 K": 0.993}}, "dielectric_response": {"method": "Perturbation theory in r²SCAN+rVV10 by our DFT code, on a shifted 2×2×2 mesh, with the ions' part from the harmonic modes at Γ. One soft mode can dominate that part in a cell.", "known_error": "These weren't themselves checked against measurements. In 356 oxide cells both constants were a median 2% above those of a method in VASP, whose static constant erred by about 25% against measured oxides. That one was 1.6 to 1.8 times too high for five of nine films with much La or Zr, and only 0.4 to 0.6 of the four highest measured constants, those of Nb₂O₅, SrTa₂O₆, LaLuO₃ and a bismuth borate.", "electronic_dielectric_constant": 4.52, "static_dielectric_constant": 24.6, "mean_born_charges_e": {"Hf": 5.04, "La": 4.29, "O": -2.6, "Zr": 5.1}}, "run_times": ["r²SCAN+rVV10 relaxation, perturbation theory with a field and Allen–Feldman sums in our DFT code (98 atoms): 651 s on 16 vCPUs (AMD EPYC)."]}